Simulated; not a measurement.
{"formula": "Ce3PdPt2Sn3", "space_group": "P-62m", "property": "Mössbauer parameters", "of": {"nucleus": "119Sn"}, "method": {"name": "r²SCAN", "program": "dft", "known_error": "In our tests its isomer shifts missed 27 measured ones by 0.12 mm/s on average, and its splittings were typically a quarter off, and too large for tin(II)."}, "notes": ["The parameters are for atoms at rest. Velocities are for the γ ray of 23.87 keV. The splitting has the sign of eQVzz, for the excited level's tabulated quadrupole moment Q of −132 mb (Stone, IAEA, INDC(NDS)-0833, 2021).", "The hyperfine field rests on the calculated magnetic order, leaves out its orbital and dipolar parts, and isn't given as a value. At Sb in Pd₂MnSb it was 15% too large (Phys. Rev. C 13, OSTI 7362589).", "The isomer shift is against CaSnO₃ or SnO₂, from the density at the nucleus by a straight line that is fitted to the measured shifts of 27 sites. How well it ranks similar crystals hasn't been tested.", "Spin–orbit coupling is left out, which can move the gradients at and beside Ce, Pt and Sn. In our tests it moved some heavy elements' by next to nothing, and Bi's in Bi₂Se₃ by over half.", "The gradients are those of the magnetic state, whose order, uneven filling of the orbitals or slight distortion can give a site a gradient or an asymmetry that the structure's symmetry forbids.", "The remaining notes are on the crystal's structure and ground state.", "r²SCAN leaves the 4f electron of trivalent Ce at the Fermi level, which can make an insulator a metal. A partly filled 4f shell has several states in r²SCAN, and a calculation can end in one that is up to 0.1 eV per atom above the lowest.", "r²SCAN can give a metal moments that are too large, or that the real one lacks, and can choose the wrong order."], "caution": "The crystal's structure or ground state is in some doubt; see the notes after the results.", "structure": {"cell": {"a": 7.615, "c": 4.17}, "sites": [["Ce", "3f", 0.4161, 0, 0], ["Pd", "1a", 0, 0, 0], ["Pt", "2d", "1/3", "2/3", 0.5], ["Sn", "3g", 0.751, 0, 0.5]], "relaxed_in": "r²SCAN", "starting_structure": "a calculated one from the Open Quantum Materials Database"}, "values": {"sites": {"Sn": {"isomer_shift_mm_per_s": 1.85, "quadrupole_splitting_mm_per_s": -0.81, "Vzz_1e21_V_per_m2": 9.45, "asymmetry": 0.42, "Vzz_axis": "at right angles to c", "contact_hyperfine_field_T": null}}}, "ground_state": {"method": "r²SCAN", "program": "dft", "energy_above_hull_meV_per_atom": 0, "magnetic_order": "ferromagnetic", "kind_of_order_is_decided_in_this_method": false}, "notes_on_the_results": {"notes": ["At Sn the calculation gives a contact hyperfine field of −1.3 T, counted as positive along the crystal's net spin moment.", "By Löwdin's projections, Sn's valence shell holds 1.38 s and 2.86 p electrons, of which the p orbital along the axis of Vzz holds 0.86 electrons, and the two across it 1.00 each on average. These counts move charge from anions to cations, so they compare only between sites with like neighbours, and to about 0.03 electron. In our tests an imbalance of under 0.2 electron followed the gradient poorly. In a few test crystals an s electron was worth about +3.6 mm/s of shift, and a p electron −0.4.", "The remaining notes are on the crystal's structure and ground state.", "The magnetic order is undecided, since the lowest states are too close to rank with confidence."]}, "run_times": {"this_property": ["r²SCAN single point with electric field gradients, 2 runs (9 atoms, spin-polarised): 82 s (1,215 k-points) and 2.5 min (2,420 k-points) on 16 vCPUs (AMD EPYC).", "r²SCAN single point (9 atoms, 588 k-points, spin-polarised): 3.3 min on 4 vCPUs (AMD EPYC).", "Together these used 76 vCPU-minutes."]}}